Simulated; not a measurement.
{"formula": "Pb(NH3)2F2", "space_group": "C2/m", "property": "refractive index and optical absorption", "method": {"name": "r²SCAN+rVV10 by independent particles, moved to HSE06's gap, without excitons, local fields, phonons or spin–orbit coupling", "program": "dft", "known_error": "In our tests on 54 crystals with direct gaps over 1.2 eV, it missed the refractive index measured below the gap by 3% on average, while Abbe numbers were about a quarter too high, and absorption near the edge was often only half the measured."}, "notes": ["Local fields would lower the index and the absorption most for light polarised perpendicular to its chains. If p, d or f levels of Pb form a band edge, spin–orbit coupling mixes them, which can shrink the spread between polarisations.", "The onsets share the error of HSE06's gap. In our tests on ten halides of Tl or Pb, HSE06 without spin–orbit coupling missed the measured gap by 0.3 eV on average, either way.", "In our tests on five halides of Tl or Pb, HSE06's gap with the coupling was 0.4 to 1.0 eV narrower than the measured one.", "Coordinates of k are in the reciprocal axes of the conventional cell.", "The remaining notes are on the crystal's structure and ground state.", "Without spin–orbit coupling, the gap in r²SCAN+rVV10 of a halide of Tl or Pb is typically about 10% too narrow.", "With spin–orbit coupling a gap in r²SCAN+rVV10 is usually too narrow, so it needn't be nearer the real one than the gap without."], "caution": "Some of these results are doubtful; see the notes after them.", "values": {"refractive_index_at_long_wavelengths": 1.65, "electronic_permittivity": 2.71, "refractive_index_at_589_nm": 1.68, "refractive_index_at_589_nm_by_polarisation": {"along b": 1.63, "nearly perpendicular to the ab plane": 1.65, "at 4° from a": 1.74}, "birefringence_at_long_wavelengths": 0.095, "birefringence_at_589_nm": 0.11, "abbe_number": 32, "onset_of_direct_absorption_at_1_per_μm_eV": 4.79, "onset_above_band_gap_eV": 0.48, "onset_of_direct_absorption_at_10_per_μm_eV": 5.39, "direct_absorption_at_589_nm_per_μm": 0, "efficiency_of_an_ideal_solar_cell_0.5_μm_thick_by_direct_absorption_percent": 0.0}, "structure": {"cell": {"a": 8.75, "b": 7.473, "c": 3.755, "beta": 103.48}, "sites": [["Pb", "2a", 0, 0, 0], ["N", "4i", 0.3141, 0, 0.0881], ["H", "4i", 0.3328, 0, 0.831], ["H", "8j", 0.1286, 0.3905, 0.781], ["F", "4h", 0, 0.2116, 0.5]], "relaxed_in": "r²SCAN+rVV10", "starting_structure": "a calculated one from the Alexandria database"}, "ground_state": {"method": "r²SCAN+rVV10", "program": "dft", "energy_above_hull_meV_per_atom": 32, "magnetic_order": "none"}, "notes_on_the_results": {"notes": ["Every transition is moved up by 0.94 eV, which makes the least direct gap 4.78 eV, as in HSE06. The band gap in HSE06 is 4.32 eV, and without phonons nothing is absorbed between the two.", "The transition across r²SCAN+rVV10's least direct gap, at the zone-boundary point k = (0.5, 0.5, 0), is allowed: its Kane energy 2|p|²/m is 1.18 eV, as a mean over polarisations.", "Some polarisation reaches 1 per μm at 4.78 eV, and at 5.60 eV all of them do, a spread of 0.81 eV. The first polarisation lies at 5° from a and the last along c, 81° apart.", "Up to 12 eV, the mean ε₂, smoothed by 0.1 eV, has peaks of 2.7 at 7.2 eV and 2.8 at 8.6 eV.", "Spin–orbit coupling, which is left out, narrows the least direct gap by 0.28 eV, and may move the onsets by as much."]}, "run_times": {"this_property": ["HSE06 single point with band energies (11 atoms, 45 k-points, bands at 5 k-points): 8 s on 16 vCPUs (Intel Xeon).", "r²SCAN+rVV10 single point with independent-particle optics (11 atoms, 144 k-points, 51 bands, k·p interpolation between the k-points): 15 s on 4 vCPUs (Intel Xeon).", "r²SCAN+rVV10 single point with independent-particle optics (11 atoms, 144 k-points, 1 k-point for the optics, 18 empty bands): 15 s on 4 vCPUs (Intel Xeon).", "Together these used 4.1 vCPU-minutes."]}}